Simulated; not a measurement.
{"formula": "Rb2Hg2ThI6", "space_group": "C2/m", "property": "orbital make-up of the electronic states", "method": {"name": "r²SCAN+rVV10, with Löwdin's projections of the states", "program": "our DFT code", "known_error": "In our tests on 61 crystals, our DFT code and VASP agreed within 0.05 eV on a centre and 1 point on a share nine times in ten, but another choice of orbitals often changes a share by 10 to 60% of itself, and typically moves a centre by 0.1 eV, or by 0.3 for an early metal's d and 0.7 for a metal's p."}, "notes": ["Our DFT code projects the states on free atoms' orbitals, made orthogonal by Löwdin's method, and our own script averages over energy, so counts and shares are approximate.", "A shell's centre is the mean energy of the middle 80% of its filled states, over all its element's atoms, and its marks are the means around their 10% and 90% points. Its count includes its share of the bonds, so a formally empty shell has one too.", "Energies are from the valence-band top, and states are counted down to −12 eV, or −17 for Rb 4p, Hg 5d, Th 6d and I 5p. A shell may have gaps between its marks, so its centre is a mean and needn't be a level. Weight in a distant band can pull a mark far out, and the centre too.", "The shares of the highest filled and the lowest empty state are means over any states that are degenerate with them. Those within 0.3 eV can differ, since a flatter band nearby can outweigh that state.", "In reality the 5f states of Th are much changed by spin–orbit coupling and by correlation, which are left out, so their figures are only a rough guide.", "The d shell of Th is wide enough to take in part of the neighbours' states, so its weight in the filled states can be too high.", "The f shell of Th is empty in the free atom, so its count is mixed in from other states, and its weight in the filled states depends much on the projection.", "r²SCAN puts the empty f levels of Th too low, so their share of the lowest empty states can be too high.", "The remaining notes are on the crystal's structure and ground state.", "The gap of a halide in r²SCAN+rVV10 is typically 25 to 35% too narrow, by our tests.", "With spin–orbit coupling a gap in r²SCAN+rVV10 is usually too narrow, so it needn't be nearer the real one than the gap without."], "caution": "Some of these results are doubtful; see the notes after them.", "values": {"filled_shells": {"Rb 4p": {"electrons_per_atom": 6.0, "centre_eV": -10.79, "lower_mark_eV": -10.9, "upper_mark_eV": -10.7}, "Hg 5d": {"electrons_per_atom": 10.0, "centre_eV": -4.7, "lower_mark_eV": -4.8, "upper_mark_eV": -4.6}, "Th 6d": {"electrons_per_atom": 2.3, "centre_eV": null, "lower_mark_eV": null, "upper_mark_eV": -1.5}, "Th 5f": {"electrons_per_atom": 0.6, "centre_eV": -1.51, "lower_mark_eV": -3.0, "upper_mark_eV": -0.5}, "I 5p": {"electrons_per_atom": 5.4, "centre_eV": -1.93, "lower_mark_eV": -3.0, "upper_mark_eV": -1.0}}, "shares_within_0.3_eV_of_the_valence_band_top_percent": {"I 5p": 39, "Th 5f": 3, "Th 6d": 2, "the rest": 56}, "shares_within_0.3_eV_of_the_conduction_band_bottom_percent": {"Th 5f": 80, "Th 6d": 9, "I 5p": 4, "the rest": 7}, "shares_of_the_highest_filled_state_percent": {"I 5p": 44, "Th 5f": 7, "the rest": 49}, "shares_of_the_lowest_empty_state_percent": {"Th 5f": 84, "Th 6d": 4, "I 5p": 1, "the rest": 11}}, "structure": {"cell": {"a": 8.356, "b": 16.655, "c": 8.318, "beta": 118.49}, "sites": [["Rb", "4g", 0, 0.3203, 0], ["Hg", "4h", 0, 0.1842, 0.5], ["Th", "2a", 0, 0, 0], ["I", "4i", 0.2104, 0, 0.7806], ["I", "8j", 0.255, 0.1318, 0.2496]], "relaxed_in": "r²SCAN+rVV10", "starting_structure": "a calculated one from the Alexandria database"}, "ground_state": {"method": "r²SCAN+rVV10", "program": "our DFT code", "energy_above_hull_meV_per_atom": 115, "magnetic_order": "none"}, "notes_on_the_results": {"notes": ["Part of Th 6d lies far down, among the s bands, which pull its lower mark down to −11.2 eV, and can pull its centre too, which comes out at −3.34 eV, so neither is given as a value.", "The highest energy at which Rb 4p holds most of the states is −10.72 eV, and the next band begins 5.95 eV above that.", "The rest of the states lies in shells that aren't named, such as most elements' outer s, or in no orbital, as between the atoms. At the valence-band top it is so large that the named shells are a poor description. Most metals' empty p shells aren't projected on, so their neighbours' counts and shares take in part of that weight.", "These states are calculated without spin–orbit coupling, which would split Hg 5d, I 5p, Rb 4p, Th 5f and Th 6d.", "The remaining notes are on the crystal's structure and ground state.", "The crystal's relaxation moved far from the starting structure.", "The crystal's strongest bonds, judged by their lengths, formed layers before its relaxation, and now form a three-dimensional network."]}, "run_times": {"this_property": ["Our DFT code, r²SCAN+rVV10 single point with density of states (11 atoms, 4×4×4 k-mesh, 648-point k-mesh for the density of states): 1.9 min on 16 vCPUs (Intel Xeon)."]}}